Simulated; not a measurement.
{"formula": "Ca2LaNbO6", "space_group": "Pc", "property": "electric field gradients and quadrupole couplings", "method": {"name": "r²SCAN", "program": "dft", "known_error": "In our tests on 74 crystals, 83 quadrupole couplings of various elements lay typically 10% from the measured ones, and within 25% four times in five, though small ones can be far off."}, "notes": ["The gradients are for atoms at rest. Vzz is the tensor's principal value of largest size. A coupling is the size of eQVzz/h, for the isotope's tabulated quadrupole moment Q (Stone, IAEA, INDC(NDS)-0833, 2021). A site's number counts its element's sites in the structure's order.", "The remaining notes are on the crystal's structure and ground state.", "In a wide-gap oxide of Ti, V, Nb, Ta, Mo or W, the gap in r²SCAN is typically 0 to 15% below the measured edge of absorption, by our tests."], "caution": "Some of these results are doubtful; see the notes after them.", "structure": {"cell": {"a": 5.658, "b": 5.903, "c": 9.924, "beta": 124.66}, "sites": [["Ca", "2a", 0, 0.1942, 0], ["Ca", "2a", 0.2284, 0.2478, 0.7461], ["La", "2a", 0.461, 0.3036, 0.4913], ["Nb", "2a", 0.7265, 0.2474, 0.2437], ["O", "2a", 0.0674, 0.0676, 0.2998], ["O", "2a", 0.3893, 0.4273, 0.1934], ["O", "2a", 0.4823, 0.0314, 0.6762], ["O", "2a", 0.617, 0.2978, 0.0165], ["O", "2a", 0.8454, 0.1949, 0.4751], ["O", "2a", 0.9694, 0.4706, 0.8139]], "relaxed_in": "r²SCAN", "starting_structure": "a guess, made by putting other elements into another crystal's structure, and relaxing or resizing it with learned potentials"}, "values": {"sites": {"Ca1": {"Vzz_1e21_V_per_m2": -2.66, "asymmetry": 0.67, "isotope": "43Ca", "quadrupole_coupling_size_MHz": 2.63, "highest_NQR_line_MHz": 0.535}, "Ca2": {"Vzz_1e21_V_per_m2": -1.11, "asymmetry": 0.98, "isotope": "43Ca", "quadrupole_coupling_size_MHz": 1.1, "highest_NQR_line_MHz": 0.211}, "La": {"Vzz_1e21_V_per_m2": -13.7, "asymmetry": 0.49, "isotope": "139La", "quadrupole_coupling_size_MHz": 68.3, "highest_NQR_line_MHz": 14.3}, "Nb": {"Vzz_1e21_V_per_m2": -2.97, "asymmetry": 0.71, "Vzz_axis": "at 14° to its shortest bond (to O)", "isotope": "93Nb", "quadrupole_coupling_size_MHz": 23.0, "highest_NQR_line_MHz": 3.67}, "O1": {"Vzz_1e21_V_per_m2": 1.35, "asymmetry": 0.44, "isotope": "17O", "quadrupole_coupling_size_MHz": 0.839, "highest_NQR_line_MHz": 0.243}, "O2": {"Vzz_1e21_V_per_m2": 2.48, "asymmetry": 0.22, "isotope": "17O", "quadrupole_coupling_size_MHz": 1.53, "highest_NQR_line_MHz": 0.455}, "O3": {"Vzz_1e21_V_per_m2": 1.11, "asymmetry": 0.97, "isotope": "17O", "quadrupole_coupling_size_MHz": 0.686, "highest_NQR_line_MHz": 0.182}, "O4": {"Vzz_1e21_V_per_m2": 0.68, "asymmetry": 0.66, "isotope": "17O", "quadrupole_coupling_size_MHz": 0.422, "highest_NQR_line_MHz": 0.118}, "O5": {"Vzz_1e21_V_per_m2": -0.41, "asymmetry": 0.42, "isotope": "17O", "quadrupole_coupling_size_MHz": 0.256, "highest_NQR_line_MHz": 0.074}, "O6": {"Vzz_1e21_V_per_m2": 1.84, "asymmetry": 0.66, "isotope": "17O", "quadrupole_coupling_size_MHz": 1.14, "highest_NQR_line_MHz": 0.318}}}, "ground_state": {"method": "r²SCAN", "program": "dft", "energy_above_hull_meV_per_atom": 0, "magnetic_order": "none"}, "notes_on_the_results": {"notes": ["By Löwdin's projections, Nb's d orbitals hold 3.06 electrons, and dxy + dx²−y² − (dxz + dyz)/2 − dz² is −0.02, with z along the axis of Vzz. These counts move charge from anions to cations, so they compare only between sites with like neighbours, and to about 0.03 electron. A positive imbalance makes Vzz more positive, but uneven p orbitals, which aren't counted, often outweigh it.", "Where the asymmetry is near 1, Vzz's sign and axis say little."]}, "run_times": {"this_property": ["r²SCAN single point with electric field gradients (20 atoms, 150 k-points): 16 s on 16 vCPUs (AMD EPYC).", "r²SCAN single point (20 atoms, 150 k-points): 17 s on 16 vCPUs (AMD EPYC).", "Together these used 8.8 vCPU-minutes."]}}